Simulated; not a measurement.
{"material": "Hf0.5Zr0.5O2 with Ca on 6.25% of the cation sites and compensating vacancies on 3.12% of the O sites, as a (001) film at -2% biaxial strain", "series": ["Hf0.5Zr0.5O2 with n Ca on cation sites and n anion vacancies, in a cell of 32 formula units, as a (001) film at -2% strain: the number n changes", "Hf0.5Zr0.5O2 with 2 X on cation sites and 2 anion vacancies, in a cell of 32 formula units, as a (001) film at -2% strain: the element X changes", "Hf0.5Zr0.5O2 with 2 Ca on cation sites and 2 anion vacancies, in a cell of 32 formula units, as a (001) film: the strain changes", "Fluorite oxides with 2 Ca on cation sites and 2 anion vacancies, in a cell of 32 formula units, as a (001) film at -2% strain: the host changes"], "method": "Plane-wave PAW DFT in our DFT code, with static nuclei, in a neutral periodic cell of 32 formula units, Hf15Zr15Ca2O62. Structures were searched with the learned potential PET-MAD, which also proposed the steps, and relaxed on r²SCAN+rVV10's forces at the k-point (¼, ¼, ¼). Values in r²SCAN, PBEsol and LDA are each relaxed again in that functional, on its own lattice, and HSE06's are single points on the r²SCAN+rVV10 structures. Energies, gaps and charges are taken on four k-points that include Γ, after a search for lower electronic states, which also tries spin in the main method, and in the others if the gap is narrow. A gap is between the last filled and the first empty level there, a defect's included. The smooth cutoff is centred at 570 eV, or 510 eV in HSE06. The film is a bulk cell with no surfaces, whose plane is held at this strain from the same composition's stress-free polar phase (positive is tensile). It can stretch and shear out of that plane. The polar phase's long axis is a, its polar and spacer layers alternate along b, and its polar axis is c. Space groups are those of the pure oxides. Each phase was tested for a plateau by relaxing its atoms further, towards 0.001 eV/Å, and then its cell if they moved, and any fall of over 0.5 meV per formula unit was kept. The cations are in one fixed quasi-random arrangement. Coordinations are Hoppe's effective ones, with their weighted bond lengths. PET-MAD tried each compensating vacancy or guest anion on each site in turn, separately in each stress-free phase. With several such vacancies that reaches only a few of their arrangements, so a phase's lowest one may lie several to tens of meV per formula unit under the one that is given. The search for the tetragonal phase leans against forms in which Hf and Zr lose their eighth bond, and of two searches for a sevenfold phase, one that keeps it whole is preferred to one that half collapses. Each rival phase is clamped to the same plane, in the lowest of the orientations that fit it best. The polar phase has the film's named orientation, and is listed again in its own lowest one, which is the fair match for its rivals. Lattices are in the first one's axes. The orientations that are tried follow the pure phase's shape and symmetry, so with dopants or vacancies an untried one can lie lower. The other methods keep the main one's orientations, which needn't be their lowest, as the functionals differ in how far they favour a denser one. A phase that wasn't found may last in an orientation that fits less well. Two cells' levels are lined up by the mean electrostatic potential at their O atoms. There is no vibrational, surface or interface energy.", "known_errors": ["The checks against measurements give mean differences, for r²SCAN+rVV10 unless another method is named. Our marks were set beforehand. A value's is in brackets, and changes between compositions or stresses have to be within 50% of their size, with 80% going the right way.", "The polar phase's lattice constants, against measured ones of HfO2 with Ce, Y or Zr and of ZrO2: 0.6% off on 16 values (mark 1%). This met our marks.", "The HSE06 gap, against a film of Hf0.5Zr0.5O2: 6% too high on 1 value (mark 10%). This met our marks.", "The tetragonal phase's energy over the monoclinic's at 0 K, against the heats of that change in hot HfO2 and ZrO2: 28% too high on 2 values (mark 30%); the change is 98% off. This missed our marks.", "Whether the dopants with which one lab found a high remanent polarisation (Y, La, Sr, Ba, Nd, Sm and Er) favour polar over monoclinic HfO2, at 6.25%, more than those with a low one (Al, Ga, In, Mg, Co and Ni): 42 of 42 pairs go the right way. This met our marks. The order within either group wasn't tested.", "Which way HfO2's phases move with more Y, Sr, Ba, Mg or Ce, against experiment: 5 of 6 go the right way. This met our marks. The wrong one is Mg's.", "Other dopants weren't checked, nor the effects of vacancies or strain.", "VASP's r²SCAN+rVV10 differs by 6% on 23 energies (of 36 meV per formula unit on average).", "In undoped crystals, on 33 energies (of 47 meV per formula unit on average), the differences from the RPA are 6% for r²SCAN+rVV10, 33% for r²SCAN, 13% for PBEsol, 35% for LDA and 50% for HSE06.", "A doped cell's stress-free phases are searched twice, the second time harder. So a lower form may remain.", "Another quasi-random arrangement of the dopants changed 84 energies between phases by 24% on average, and 28 meV per formula unit at most."], "doubts": ["Some of these results are doubtful; see the notes after them."], "energy_over_the_polar_phase_meV_per_formula_unit": {"monoclinic (P2₁/c)": {"r²SCAN+rVV10": -11.7, "r²SCAN": -25.9, "PBEsol": -26.0, "LDA": -12.7, "HSE06": -33.0, "methods_agree_on_the_sign": "yes"}, "antipolar orthorhombic (Pbca)": {"r²SCAN+rVV10": -49.6, "r²SCAN": -45.3, "PBEsol": -44.9, "LDA": -48.1, "HSE06": -46.9, "methods_agree_on_the_sign": "yes"}, "tetragonal (P4₂/nmc)": {"r²SCAN+rVV10": -22.3, "r²SCAN": -17.8, "PBEsol": -22.2, "LDA": -34.0, "HSE06": -23.0, "methods_agree_on_the_sign": "yes"}, "best-oriented polar": {"r²SCAN+rVV10": -25.1, "r²SCAN": -24.1, "PBEsol": -23.7, "LDA": -25.1, "HSE06": -27.9, "methods_agree_on_the_sign": "yes"}}, "lowest_of_these": {"r²SCAN+rVV10": "antipolar", "r²SCAN": "antipolar", "PBEsol": "antipolar", "LDA": "antipolar", "HSE06": "antipolar"}, "changes": {"from": "Hf0.5Zr0.5O2 with Ca on 6.25% of the cation sites and compensating vacancies on 3.12% of the O sites, as a (001) film at 0% biaxial strain", "the monoclinic (P2₁/c) phase's energy over that of the polar phase in the film's named orientation, in meV per formula unit": {"r²SCAN+rVV10": 8.1, "r²SCAN": 7.2, "PBEsol": 9.3, "LDA": 11.3, "HSE06": 9.0, "methods_agree_on_the_sign": "yes"}, "the antipolar orthorhombic (Pbca) phase's energy over that of the polar phase in the film's named orientation, in meV per formula unit": {"r²SCAN+rVV10": -33.2, "r²SCAN": -31.9, "PBEsol": -31.4, "LDA": -33.3, "HSE06": -35.4, "methods_agree_on_the_sign": "yes"}, "the tetragonal (P4₂/nmc) phase's energy over that of the polar phase in the film's named orientation, in meV per formula unit": {"r²SCAN+rVV10": -17.2, "r²SCAN": -15.8, "PBEsol": -17.6, "LDA": -20.5, "HSE06": -18.5, "methods_agree_on_the_sign": "yes", "note": "In the other case the tetragonal cell has lost many of its eighth bonds."}, "the best-oriented polar phase's energy over that of the polar phase in the film's named orientation, in meV per formula unit": {"r²SCAN+rVV10": -25.1, "r²SCAN": -24.1, "PBEsol": -23.7, "LDA": -25.1, "HSE06": -27.9, "methods_agree_on_the_sign": "yes"}, "the polar phase's gap, in eV": {"r²SCAN+rVV10": 0.07, "r²SCAN": 0.06, "PBEsol": 0.05, "LDA": 0.06, "HSE06": 0.07, "methods_agree_on_the_sign": "yes"}, "the polar phase's last filled and first empty levels, in eV": {"HSE06": [0.01, 0.08]}}, "phases": {"polar orthorhombic (Pca2₁)": {"search": "PET-MAD relaxed 17 starts, of which 17 kept this phase, and r²SCAN+rVV10 refined 1.", "r²SCAN+rVV10": {"a_b_c_A": [5.152, 4.944, 5.175], "angles_deg": [89.8, 90.1, 90.0], "volume_per_cation_site_A3": 32.95, "by_element": {"Ca": {"coordination": 5.8, "bond_A": 2.289, "bader_charge_e": 1.58}, "Hf": {"coordination": 6.7, "bond_A": 2.11, "bader_charge_e": 2.72}, "Zr": {"coordination": 6.6, "bond_A": 2.125, "bader_charge_e": 2.68}, "O": {"coordination": 3.4, "bond_A": 2.12, "bader_charge_e": -1.36}}, "mean_anion_shifts_from_fluorite_A": {"tetragonal_along_a": 0.321, "polar_along_c": 0.274, "antipolar_along_c": 0.273}, "mean_stress_in_the_plane_GPa": -9.2, "rms_shift_from_the_pure_phase_A": 0.13}, "r²SCAN": {"a_b_c_A": [5.167, 4.955, 5.187], "angles_deg": [89.7, 90.1, 90.0]}, "PBEsol": {"a_b_c_A": [5.144, 4.939, 5.169], "angles_deg": [89.7, 90.1, 90.0]}, "LDA": {"a_b_c_A": [5.097, 4.902, 5.129], "angles_deg": [89.8, 90.1, 90.0]}, "gap_eV": {"r²SCAN+rVV10": 4.02, "r²SCAN": 4.09, "PBEsol": 3.6, "LDA": 3.58, "HSE06": 5.16}, "lowest_sites_found": [{"what": "anion vacancy", "bonded_sites": ["Ca", "Hf", "Zr"], "nearest_dopant_A": 2.0, "nearest_vacancy_A": 6.8}, {"what": "anion vacancy", "bonded_sites": ["Ca", "Hf", "Zr"], "nearest_dopant_A": 2.0, "nearest_vacancy_A": 6.8}]}, "monoclinic (P2₁/c)": {"search": "PET-MAD relaxed 19 starts, of which 19 kept this phase, and r²SCAN+rVV10 refined 2.", "r²SCAN+rVV10": {"a_b_c_A": [5.152, 4.944, 5.368], "angles_deg": [97.8, 90.0, 90.0], "volume_per_cation_site_A3": 33.87, "by_element": {"Ca": {"coordination": 5.6, "bond_A": 2.26, "bader_charge_e": 1.57}, "Hf": {"coordination": 6.5, "bond_A": 2.104, "bader_charge_e": 2.71}, "Zr": {"coordination": 6.4, "bond_A": 2.115, "bader_charge_e": 2.67}, "O": {"coordination": 3.3, "bond_A": 2.114, "bader_charge_e": -1.35}}, "mean_stress_in_the_plane_GPa": -9.5}, "r²SCAN": {"a_b_c_A": [5.167, 4.955, 5.397], "angles_deg": [97.9, 90.0, 90.0]}, "PBEsol": {"a_b_c_A": [5.144, 4.939, 5.376], "angles_deg": [98.1, 90.0, 90.0]}, "LDA": {"a_b_c_A": [5.097, 4.902, 5.327], "angles_deg": [98.1, 90.0, 90.0]}, "gap_eV": {"r²SCAN+rVV10": 4.22, "r²SCAN": 4.31, "PBEsol": 3.79, "LDA": 3.73, "HSE06": 5.37}, "last_filled_and_first_empty_levels'_shifts_from_the_polar_phase_eV": {"HSE06": [-0.1, 0.1]}, "lowest_sites_found": [{"what": "anion vacancy", "bonded_sites": ["Ca", "Hf", "Zr"], "nearest_dopant_A": 2.0, "nearest_vacancy_A": 7.3}, {"what": "anion vacancy", "bonded_sites": ["Ca", "Hf", "Zr"], "nearest_dopant_A": 2.0, "nearest_vacancy_A": 7.3}]}, "antipolar orthorhombic (Pbca)": {"search": "PET-MAD relaxed 17 starts, of which 17 kept this phase, and r²SCAN+rVV10 refined 1.", "r²SCAN+rVV10": {"a_b_c_A": [5.152, 4.944, 5.269], "angles_deg": [90.0, 89.8, 90.0], "volume_per_cation_site_A3": 33.55, "by_element": {"Ca": {"coordination": 5.8, "bond_A": 2.313, "bader_charge_e": 1.59}, "Hf": {"coordination": 6.6, "bond_A": 2.122, "bader_charge_e": 2.72}, "Zr": {"coordination": 6.6, "bond_A": 2.144, "bader_charge_e": 2.68}, "O": {"coordination": 3.4, "bond_A": 2.136, "bader_charge_e": -1.36}}, "mean_stress_in_the_plane_GPa": -0.5}, "r²SCAN": {"a_b_c_A": [5.167, 4.955, 5.281], "angles_deg": [90.0, 89.8, 90.0]}, "PBEsol": {"a_b_c_A": [5.144, 4.939, 5.263], "angles_deg": [90.0, 89.8, 90.0]}, "LDA": {"a_b_c_A": [5.097, 4.902, 5.222], "angles_deg": [90.0, 89.8, 90.0]}, "gap_eV": {"r²SCAN+rVV10": 4.17, "r²SCAN": 4.25, "PBEsol": 3.74, "LDA": 3.7, "HSE06": 5.33}, "last_filled_and_first_empty_levels'_shifts_from_the_polar_phase_eV": {"HSE06": [-0.14, 0.03]}, "lowest_sites_found": [{"what": "anion vacancy", "bonded_sites": ["Ca", "Hf", "Zr"], "nearest_dopant_A": 2.0, "nearest_vacancy_A": 6.5}, {"what": "anion vacancy", "bonded_sites": ["Ca", "Hf", "Hf"], "nearest_dopant_A": 2.0, "nearest_vacancy_A": 6.5}]}, "tetragonal (P4₂/nmc)": {"search": "PET-MAD relaxed 26 starts, of which 26 kept this phase, and r²SCAN+rVV10 refined 3.", "r²SCAN+rVV10": {"a_b_c_A": [5.152, 4.944, 5.191], "angles_deg": [89.6, 90.1, 90.0], "volume_per_cation_site_A3": 33.06, "by_element": {"Ca": {"coordination": 6.7, "bond_A": 2.349, "bader_charge_e": 1.6}, "Hf": {"coordination": 6.6, "bond_A": 2.119, "bader_charge_e": 2.72}, "Zr": {"coordination": 6.8, "bond_A": 2.148, "bader_charge_e": 2.69}, "O": {"coordination": 3.5, "bond_A": 2.14, "bader_charge_e": -1.36}}, "mean_stress_in_the_plane_GPa": -5.2, "rms_shift_from_the_pure_phase_A": 0.34, "share_of_Hf_and_Zr_with_eight_bonds_of_those_that_vacancies_allow": 0.4}, "r²SCAN": {"a_b_c_A": [5.167, 4.955, 5.209], "angles_deg": [89.6, 90.0, 90.0]}, "PBEsol": {"a_b_c_A": [5.144, 4.939, 5.182], "angles_deg": [89.6, 90.1, 90.0]}, "LDA": {"a_b_c_A": [5.097, 4.902, 5.133], "angles_deg": [89.7, 90.2, 90.0]}, "gap_eV": {"r²SCAN+rVV10": 4.36, "r²SCAN": 4.38, "PBEsol": 3.85, "LDA": 3.85, "HSE06": 5.52}, "last_filled_and_first_empty_levels'_shifts_from_the_polar_phase_eV": {"HSE06": [0.05, 0.41]}, "lowest_sites_found": [{"what": "anion vacancy", "bonded_sites": ["Ca", "Hf", "Hf", "Zr"], "nearest_dopant_A": 2.1, "nearest_vacancy_A": 3.3}, {"what": "anion vacancy", "bonded_sites": ["Ca", "Hf", "Zr", "Zr"], "nearest_dopant_A": 2.1, "nearest_vacancy_A": 3.3}]}, "best-oriented polar": {"search": "PET-MAD relaxed 17 starts, of which 17 kept this phase, and r²SCAN+rVV10 refined 1.", "r²SCAN+rVV10": {"a_b_c_A": [5.152, 4.944, 5.285], "volume_per_cation_site_A3": 33.65, "by_element": {"Ca": {"coordination": 5.9, "bond_A": 2.307, "bader_charge_e": 1.58}, "Hf": {"coordination": 6.6, "bond_A": 2.122, "bader_charge_e": 2.72}, "Zr": {"coordination": 6.5, "bond_A": 2.135, "bader_charge_e": 2.68}, "O": {"coordination": 3.3, "bond_A": 2.132, "bader_charge_e": -1.36}}, "mean_stress_in_the_plane_GPa": -1.8}, "r²SCAN": {"a_b_c_A": [5.167, 4.955, 5.3]}, "PBEsol": {"a_b_c_A": [5.144, 4.939, 5.277]}, "LDA": {"a_b_c_A": [5.097, 4.902, 5.232]}, "gap_eV": {"r²SCAN+rVV10": 4.0, "r²SCAN": 4.07, "PBEsol": 3.59, "LDA": 3.56, "HSE06": 5.14}, "last_filled_and_first_empty_levels'_shifts_from_the_polar_phase_eV": {"HSE06": [-0.04, -0.07]}}, "non-polar orthorhombic (Pbcn)": {"not_found": "It wasn't found without stress, so it wasn't tried as a film."}}, "r²SCAN+rVV10_structure_of_the_polar_phase": {"cell_A": [[10.303, 0.0, 0.0], [0.0, 9.888, 0.0], [-0.015, 0.045, 10.349]], "fractional_positions": {"Ca": "0.0105 0.0019 0.0113; 0.2389 0.5070 0.2561", "Hf": "0.0187 0.0127 0.4941; 0.9812 0.2405 0.7487; 0.0187 0.5100 0.4989; 0.9872 0.7400 0.2532; 0.2667 0.2412 0.5033; 0.2682 0.7423 0.4968; 0.5006 0.2363 0.2612; 0.4848 0.2401 0.7509; 0.5078 0.5082 0.9976; 0.5147 0.5138 0.4984; 0.4785 0.7409 0.2481; 0.7355 0.0126 0.7488; 0.7680 0.2413 0.9986; 0.7700 0.2417 0.5010; 0.7481 0.7362 0.0103", "Zr": "0.9851 0.2455 0.2476; 0.0149 0.5151 0.0035; 0.9913 0.7367 0.7351; 0.2358 0.0152 0.2537; 0.2294 0.0074 0.7455; 0.2565 0.2330 0.9830; 0.2331 0.5071 0.7478; 0.2641 0.7422 0.9955; 0.5156 0.0111 0.0040; 0.5175 0.0079 0.5017; 0.4833 0.7412 0.7483; 0.7439 0.0096 0.2465; 0.7318 0.5090 0.2538; 0.7339 0.5090 0.7548; 0.7658 0.7433 0.5020", "O": "0.1406 0.1554 0.1285; 0.1225 0.1570 0.3761; 0.1281 0.1489 0.6220; 0.1210 0.1525 0.8657; 0.0633 0.4113 0.1727; 0.1823 0.4126 0.4540; 0.0613 0.4153 0.6866; 0.1870 0.4162 0.9393; 0.1182 0.6691 0.1161; 0.1185 0.6531 0.3788; 0.1336 0.6478 0.6213; 0.1145 0.6424 0.8686; 0.0680 0.9199 0.2172; 0.1919 0.9216 0.4425; 0.0623 0.9128 0.6737; 0.1723 0.8973 0.9106; 0.3851 0.1384 0.1275; 0.3748 0.1101 0.3757; 0.3837 0.1059 0.6251; 0.3684 0.0972 0.8741; 0.4255 0.3484 0.4178; 0.3154 0.3346 0.6854; 0.4297 0.3388 0.9284; 0.3820 0.6121 0.1186; 0.3764 0.6143 0.3796; 0.3807 0.6029 0.6239; 0.3660 0.6053 0.8719; 0.3244 0.8566 0.1662; 0.4328 0.8478 0.4209; 0.3186 0.8396 0.6750; 0.4384 0.8425 0.9269; 0.6357 0.1460 0.1276; 0.6264 0.1446 0.3783; 0.6323 0.1504 0.6268; 0.6164 0.1463 0.8784; 0.5426 0.4113 0.1791; 0.6758 0.4069 0.4282; 0.5651 0.4127 0.6828; 0.6820 0.4153 0.9347; 0.6253 0.6421 0.1295; 0.6183 0.6503 0.3763; 0.6324 0.6449 0.6271; 0.6130 0.6456 0.8781; 0.5764 0.9067 0.1765; 0.6868 0.9115 0.4280; 0.5694 0.9109 0.6782; 0.6964 0.9126 0.9299; 0.8786 0.1181 0.1291; 0.8717 0.1056 0.3762; 0.8815 0.1042 0.6221; 0.8640 0.1114 0.8696; 0.8077 0.3441 0.1787; 0.9295 0.3448 0.4276; 0.8133 0.3417 0.6767; 0.9264 0.3526 0.9206; 0.8729 0.6047 0.1274; 0.8671 0.6062 0.3752; 0.8823 0.6018 0.6262; 0.8692 0.6443 0.8814; 0.8337 0.8505 0.1559; 0.9334 0.8396 0.4350; 0.8189 0.8410 0.6869"}}, "notes_on_the_results": {"doubts": ["The cell that is listed as tetragonal is so only on average. It has distorted with the cell's own period, and only 40% of the Hf and Zr that could have eight bonds keep them. An undistorted tetragonal phase would lie higher."]}, "run_times": ["one phase's search with PET-MAD, and its r²SCAN+rVV10 relaxations in our DFT code, 5 runs (94 atoms): 961 to 2,939 s each on 4 vCPUs (AMD EPYC).", "one phase's search with PET-MAD, and its r²SCAN+rVV10 relaxations in our DFT code, 5 runs (94 atoms): 1,600 to 6,716 s each on 8 vCPUs (AMD EPYC).", "tighter r²SCAN+rVV10 relaxations of the phases in our DFT code, 6 runs (94 atoms): 57 to 196 s each on 8 vCPUs (AMD EPYC 9755, Intel Xeon).", "one phase's r²SCAN+rVV10 relaxations in our DFT code as a clamped film, with starts and steps from PET-MAD, 5 runs (94 atoms): 122 to 403 s each on 8 vCPUs (AMD EPYC, AMD EPYC 9755, Intel Xeon).", "r²SCAN+rVV10 single points in our DFT code, with a search for lower electronic states and Bader charges (94 atoms): 1,709 s on 8 vCPUs (AMD EPYC 9755).", "the phases, bands and saddle relaxed again in r²SCAN, in our DFT code, with steps from PET-MAD (94 atoms): 1,722 s on 8 vCPUs (AMD EPYC 9755).", "tighter r²SCAN relaxations of the phases in our DFT code (94 atoms): 275 s on 8 vCPUs (AMD EPYC 9755).", "r²SCAN single points in our DFT code, with a search for lower electronic states (94 atoms): 756 s on 8 vCPUs (AMD EPYC 9755).", "the phases, bands and saddle relaxed again in PBEsol, in our DFT code, with steps from PET-MAD (94 atoms): 1,069 s on 8 vCPUs (AMD EPYC 9755).", "tighter PBEsol relaxations of the phases in our DFT code (94 atoms): 276 s on 8 vCPUs (AMD EPYC 9755).", "PBEsol single points in our DFT code, with a search for lower electronic states (94 atoms): 183 s on 8 vCPUs (AMD EPYC 9755).", "the phases, bands and saddle relaxed again in LDA, in our DFT code, with steps from PET-MAD (94 atoms): 1,467 s on 8 vCPUs (AMD EPYC 9755).", "tighter LDA relaxations of the phases in our DFT code (94 atoms): 219 s on 8 vCPUs (AMD EPYC 9755).", "LDA single points in our DFT code, with a search for lower electronic states (94 atoms): 245 s on 8 vCPUs (AMD EPYC 9755).", "HSE06 single points in our DFT code, with a search for lower electronic states (94 atoms): 74 s on one H100."]}